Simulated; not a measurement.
{"material": "amorphous Ge₁₇Te₄₅Se₃₈", "family": "selector and phase-change alloys", "design": {"base": "Te", "second": "Ge", "second_percent": 17, "third": "Se", "third_percent": 38, "fourth": null, "fourth_percent": 0}, "nominal_atomic_percent": {"Ge": 17.0, "Se": 38.0, "Te": 45.0}, "method": "One cell of this glass, which learned potentials quenched from the melt and DFT then relaxed. One cell's values scatter about the glass's. The melts were cooled under a load, which was chosen to bring six trial glasses near their measured densities. So fast a quench leaves more disorder than a real glass has, and the composition may really crystallise or unmix. The cells were relaxed in r²SCAN+rVV10 at one k-point, without spin, first by VASP and then more tightly by our DFT code, which moved this cell's atoms by up to 0.55 Å. The density, the neighbours, the spectrum and HSE06's levels are our DFT code's, of the cells as it left them. The moduli, the formation energy and any dielectric constant are VASP's, of the cells as VASP had left them. A cell counts as relaxed if no force is over 0.15 eV/Å. A learned potential proposes how the ions follow a strain or a field, and directions in which it slides are pinned. That can leave one cell's modulus a fifth too high. The moduli are Voigt's averages, an upper bound. Neighbours are counted within 0.4 Å of the sum of their covalent radii but not across four-membered rings, and their means are over the atoms. The mean bond length averages each kind of bond's median. The formation energy is from the elements' crystals and molecules, whose runs had their own cutoff and k-meshes, with no correction. The electrons' responses are plain r²SCAN's. The spectrum is our DFT code's, of independent electrons on a 2×2×2 mesh, with the empty bands raised by HSE06's shift. Tauc's line is fitted where α is 100,000 to 400,000 per cm. The index is at 1550 nm, from that spectrum alone. The index leaves out the defects' absorption, below the Tauc gap or under 0.25 eV in r²SCAN. From that cut up to the foot of the range of Tauc's fit, or to 0.2 eV above the cut if that is higher, ε₂ is capped by a curve of Tauc's form, (1 − cut/E)², which is scaled to meet the spectrum there, so that ε₂ falls to zero with no step. That shape is a choice. The cut, and the share of ε₂ that the cap keeps, are the whole glass's. A nearly gapless cell's index can be a fifth from the others'.", "check_against_measurements": {"summary": "Against measurements on chalcogenide films and glasses, this method's mean error, and its root-mean-square error in a change, were: density 3% low and 4% (32 cases, and 1 with no value); Young's modulus 14% low and 20% (32 cases); index 7% high and 11% (18 cases); dielectric constant κ 4% high and 24% (8 cases, and 2 with no value); Tauc gap 22% low and 29% (27 cases). Over amorphous materials of all sorts, they were 1% high and 2% for 50 bond lengths, and 1% high and 13% for 53 coordination numbers. Between like materials the Tauc gap did no better than predicting no change. There were too few cases to judge dielectric constant κ. No formation energy or thermal conductivity was compared. The check didn't have the cap on the spectrum, or our DFT code's relaxation, spectra and levels, so the errors with those are untested.", "properties": {"density": {"bar": "met", "least_change_taken_as_resolved": "10%"}, "Young's modulus": {"bar": "missed, with an error in a change of 20%, against a bar of 13% and 44% for predicting no change", "least_change_taken_as_resolved": "22%"}, "refractive index": {"bar": "missed, with an error in a change of 11%, against a bar of 3.5% and 22% for predicting no change", "least_change_taken_as_resolved": "13%"}, "mean bond length": {"bar": "missed, with an error in a change of 2.7% among films, against a bar of 2% and 22% for predicting no change", "least_change_taken_as_resolved": "4%"}, "mean coordination number": {"bar": "missed, with an error in a change of 13% (15% among films), against a bar of 10% and 69% for predicting no change", "least_change_taken_as_resolved": "17%"}}, "failed": {"Tauc gap, between like materials": "an error in a change of 29%, against a bar of 9% and 24% for predicting no change"}}, "atoms_in_the_cell": {"Ge": 17, "Se": 38, "Te": 45}, "density_g_per_cm3": 4.903, "youngs_modulus_gpa": null, "mean_coordination": 2.38, "mean_bond_length_angstrom": 2.538, "formation_energy_ev_per_atom": -0.04, "refractive_index": 3.204, "tauc_gap_ev": 0.95, "bulk_modulus_gpa": null, "shear_modulus_gpa": null, "hse06_gap_between_levels_at_gamma_ev": 0.706, "failures": ["It gave no response to a field. The electrons didn't reach self-consistency."], "structure_from_the_learned_potential": {"cubic_cell_side_angstrom": 14.849, "positions_angstrom": {"Ge": [[1.653, 14.137, 10.848], [11.828, 12.656, 0.681], [8.515, 9.105, 5.504], [12.923, 13.703, 6.149], [11.053, 10.611, 7.542], [0.327, 1.916, 11.996], [12.696, 3.846, 10.326], [10.726, 14.713, 3.443], [2.331, 8.844, 8.255], [14.135, 14.194, 2.782], [1.588, 14.552, 5.363], [2.791, 12.219, 7.744], [9.516, 6.628, 0.555], [4.924, 10.064, 5.921], [6.01, 0.862, 12.767], [8.923, 13.826, 13.761], [3.99, 12.753, 13.35]], "Se": [[13.69, 12.441, 4.324], [10.719, 14.57, 5.829], [5.08, 11.56, 7.755], [3.324, 14.305, 0.186], [2.03, 12.16, 12.127], [14.2, 12.999, 0.762], [11.389, 10.59, 14.483], [7.15, 6.626, 0.392], [5.467, 13.642, 11.758], [12.619, 1.146, 2.822], [6.438, 8.282, 6.319], [4.656, 10.62, 14.243], [11.177, 14.482, 14.201], [8.308, 1.168, 13.159], [14.654, 2.069, 14.305], [2.585, 1.285, 11.699], [10.588, 12.475, 2.683], [7.536, 12.997, 0.593], [5.045, 1.054, 0.141], [2.818, 8.922, 5.907], [5.716, 2.649, 11.288], [4.296, 8.542, 9.547], [11.472, 3.099, 12.244], [0.096, 6.736, 2.993], [1.254, 10.848, 8.897], [2.06, 12.249, 5.49], [2.86, 14.325, 8.788], [12.124, 9.136, 6.057], [8.843, 12.287, 11.936], [8.941, 11.227, 6.582], [0.772, 7.109, 8.705], [10.394, 7.791, 2.434], [1.412, 0.306, 3.071], [12.194, 6.13, 9.949], [14.597, 0.477, 6.703], [12.704, 12.299, 8.045], [0.14, 3.987, 10.85], [3.627, 0.761, 6.108]], "Te": [[9.514, 3.57, 3.116], [3.788, 6.618, 0.434], [13.949, 14.745, 10.926], [3.432, 5.217, 11.004], [6.259, 5.341, 8.656], [10.249, 7.279, 6.26], [9.963, 13.64, 10.077], [8.366, 9.419, 2.881], [2.922, 7.869, 11.624], [7.7, 14.286, 8.665], [11.96, 2.149, 8.502], [8.601, 1.049, 2.556], [3.826, 3.893, 13.422], [13.003, 6.534, 13.911], [6.61, 6.448, 2.904], [1.444, 3.923, 0.191], [10.354, 4.136, 0.501], [1.886, 10.273, 2.13], [14.378, 9.194, 3.199], [1.159, 7.086, 14.352], [14.778, 6.772, 6.247], [4.993, 0.52, 3.945], [7.304, 8.236, 12.13], [5.518, 11.16, 3.592], [7.846, 9.469, 9.737], [3.338, 5.145, 6.008], [14.844, 4.049, 6.124], [12.038, 3.762, 6.32], [5.88, 3.754, 2.987], [9.173, 4.063, 11.682], [0.925, 9.854, 14.143], [3.188, 3.91, 3.585], [8.724, 2.656, 6.36], [12.955, 5.524, 1.687], [7.507, 2.14, 9.036], [6.777, 13.413, 4.636], [10.622, 9.552, 9.897], [4.648, 3.299, 7.632], [7.703, 5.205, 6.24], [14.181, 9.301, 11.714], [7.235, 10.614, 14.123], [12.713, 11.466, 12.445], [10.355, 7.528, 13.127], [3.824, 8.325, 2.702], [9.765, 5.594, 9.432]]}}, "structure_relaxed_by_dft": {"cubic_cell_side_angstrom": 15.006, "positions_angstrom": {"Ge": [[1.779, 14.286, 10.989], [11.969, 12.713, 0.645], [8.597, 9.2, 5.587], [13.088, 13.723, 6.165], [11.216, 10.649, 7.648], [0.34, 1.909, 12.054], [12.678, 3.932, 10.5], [10.956, 14.821, 3.437], [2.519, 8.881, 8.536], [14.342, 14.131, 2.824], [1.631, 14.517, 5.423], [2.901, 12.275, 7.92], [9.249, 6.885, 0.596], [5.017, 10.155, 6.142], [6.292, 0.844, 12.68], [9.129, 13.989, 13.783], [4.157, 12.98, 13.456]], "Se": [[13.878, 12.408, 4.39], [10.898, 14.616, 5.825], [5.219, 11.674, 7.943], [3.537, 14.736, 14.94], [2.094, 12.404, 12.428], [14.349, 13.005, 0.757], [11.583, 10.655, 14.543], [6.934, 7.391, 0.375], [5.603, 13.776, 11.767], [12.924, 1.008, 2.878], [6.541, 8.366, 6.45], [4.812, 10.91, 14.498], [11.378, 14.577, 14.329], [8.586, 1.177, 13.098], [0.074, 1.849, 14.413], [2.627, 1.401, 11.637], [10.784, 12.575, 2.673], [7.818, 13.184, 0.575], [5.499, 0.983, 14.94], [2.963, 8.923, 6.188], [5.903, 2.547, 11.038], [4.465, 8.594, 9.859], [11.45, 3.483, 12.526], [14.516, 6.673, 2.964], [1.446, 10.9, 9.168], [2.073, 12.216, 5.693], [2.914, 14.416, 8.906], [12.212, 9.131, 6.15], [8.961, 12.395, 12.024], [9.062, 11.256, 6.768], [0.891, 7.169, 8.901], [10.353, 8.208, 2.244], [1.528, 14.938, 3.078], [12.267, 6.19, 9.868], [14.761, 0.34, 6.691], [12.886, 12.334, 8.078], [14.978, 4.04, 11.08], [3.528, 0.77, 6.173]], "Te": [[9.79, 3.458, 3.748], [3.566, 6.773, 0.649], [14.224, 14.849, 10.94], [3.279, 5.262, 11.222], [6.283, 5.442, 8.528], [10.314, 7.339, 6.246], [10.163, 13.695, 10.191], [8.305, 9.662, 2.998], [2.962, 7.939, 11.867], [7.996, 14.639, 8.806], [11.996, 2.16, 8.73], [8.916, 1.156, 2.564], [3.946, 4.07, 13.581], [12.888, 6.681, 13.992], [6.584, 6.539, 2.765], [1.555, 3.857, 0.059], [9.527, 4.347, 0.526], [1.461, 10.245, 2.209], [14.12, 9.143, 3.304], [1.053, 7.136, 14.537], [0.031, 6.729, 6.497], [5.077, 0.634, 4.156], [7.459, 8.255, 12.08], [5.493, 11.31, 3.811], [8.103, 9.628, 9.784], [3.558, 5.032, 5.732], [0.164, 4.003, 6.287], [12.428, 3.664, 6.493], [6.031, 3.894, 2.233], [9.389, 4.93, 12.219], [0.691, 9.876, 14.206], [3.483, 3.719, 3.359], [8.808, 2.677, 6.3], [12.607, 5.587, 1.509], [8.038, 2.258, 9.567], [6.736, 13.546, 4.798], [10.87, 9.546, 10.003], [4.512, 3.442, 7.81], [7.655, 5.216, 6.142], [14.288, 9.545, 11.689], [7.356, 10.93, 14.373], [12.87, 11.705, 12.535], [10.305, 7.73, 13.22], [3.221, 8.307, 2.969], [9.795, 5.675, 9.521]]}}, "structure_as_vasp_had_left_it": {"cubic_cell_side_angstrom": 15.002, "positions_angstrom": {"Ge": [[1.75, 14.297, 10.971], [11.957, 12.684, 0.654], [8.555, 9.151, 5.568], [13.049, 13.739, 6.159], [11.181, 10.626, 7.579], [0.348, 1.959, 12.022], [12.716, 3.94, 10.372], [10.892, 14.797, 3.428], [2.43, 8.913, 8.477], [14.287, 14.188, 2.81], [1.586, 14.569, 5.414], [2.86, 12.312, 7.879], [9.454, 6.733, 0.625], [4.98, 10.167, 6.125], [6.264, 0.849, 12.731], [9.076, 13.948, 13.824], [4.137, 12.961, 13.44]], "Se": [[13.849, 12.45, 4.369], [10.851, 14.621, 5.821], [5.174, 11.682, 7.935], [3.49, 14.69, 14.95], [2.075, 12.396, 12.386], [14.334, 13.029, 0.76], [11.605, 10.604, 14.566], [7.121, 7.037, 0.321], [5.584, 13.794, 11.767], [12.826, 1.037, 2.848], [6.482, 8.353, 6.434], [4.782, 10.857, 14.434], [11.343, 14.531, 14.325], [8.561, 1.156, 13.146], [0.034, 1.962, 14.377], [2.629, 1.4, 11.643], [10.749, 12.542, 2.673], [7.734, 13.165, 0.591], [5.406, 1.017, 14.973], [2.903, 8.971, 6.13], [5.901, 2.591, 11.124], [4.372, 8.617, 9.805], [11.522, 3.424, 12.406], [14.755, 6.737, 3.018], [1.372, 10.948, 9.105], [2.084, 12.271, 5.628], [2.88, 14.451, 8.881], [12.155, 9.079, 6.092], [8.936, 12.37, 12.041], [9.016, 11.228, 6.717], [0.794, 7.209, 8.8], [10.443, 8.126, 2.29], [1.453, 0.053, 3.079], [12.262, 6.219, 9.811], [14.717, 0.359, 6.719], [12.834, 12.316, 8.046], [0.022, 4.048, 10.936], [3.51, 0.804, 6.148]], "Te": [[9.616, 3.446, 3.691], [3.708, 6.804, 0.629], [14.186, 14.883, 10.978], [3.291, 5.298, 11.217], [6.236, 5.431, 8.648], [10.248, 7.27, 6.27], [10.139, 13.696, 10.215], [8.364, 9.584, 2.95], [2.91, 7.975, 11.853], [7.946, 14.627, 8.86], [11.969, 2.187, 8.604], [8.828, 1.083, 2.538], [3.972, 4.075, 13.568], [13.039, 6.564, 13.974], [6.655, 6.516, 2.789], [1.591, 3.902, 0.078], [10.041, 4.245, 0.58], [1.621, 10.332, 2.214], [14.291, 9.193, 3.332], [1.151, 7.205, 14.593], [0.007, 6.768, 6.34], [4.987, 0.54, 4.091], [7.508, 8.34, 12.169], [5.564, 11.304, 3.804], [8.084, 9.562, 9.778], [3.425, 5.059, 5.944], [0.152, 4.025, 6.264], [12.379, 3.721, 6.382], [6.035, 3.822, 2.775], [9.452, 4.868, 12.143], [0.739, 9.935, 14.229], [3.37, 3.857, 3.488], [8.634, 2.649, 6.297], [12.764, 5.572, 1.563], [7.998, 2.26, 9.578], [6.724, 13.564, 4.842], [10.862, 9.573, 9.961], [4.481, 3.412, 7.922], [7.582, 5.228, 6.23], [14.338, 9.519, 11.714], [7.328, 10.853, 14.314], [12.863, 11.651, 12.536], [10.48, 7.64, 13.255], [3.418, 8.402, 2.924], [9.788, 5.694, 9.483]]}}, "notes_on_the_results": {"why_null": "Values of youngs_modulus_gpa, bulk_modulus_gpa and shear_modulus_gpa that aren't known to be sound are left out."}, "run_times": ["melt and quench on a learned NEP in LAMMPS, and an anneal on PET-MAD-S 1.6, 6 runs (100 atoms): 972 to 1,249 s each on 4 vCPUs (AMD EPYC).", "r²SCAN+rVV10 relaxation in our DFT code, 6 runs (100 atoms): 127 to 394 s each on 8 vCPUs (AMD EPYC, Intel Xeon).", "r²SCAN optical spectrum and HSE06 levels in our DFT code, 6 runs (100 atoms): 123 to 277 s each on 16 vCPUs (AMD EPYC, Intel Xeon)."]}